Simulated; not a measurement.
{"formula": "Cu5Si", "space_group": "Cm", "property": "plasma frequency and Fermi velocity", "method": {"name": "r²SCAN", "program": "The DFT code and BoltzTraP2 26.3.1", "known_error": "In our tests on 28 metals, its plasma frequencies missed the measured ones by 13% in the median and were mostly too high, most of all in the magnets Fe and FeSn, at 1.7 and 2.6 times the measured."}, "notes": ["BoltzTraP2 interpolated the bands from 2143 irreducible k-points. The sums over the Fermi surface are at 300 K, without spin–orbit coupling. The plasma frequency is Drude's, unscreened. All electrons are taken to have one mean free path λ, which isn't calculated. Correlations that make electrons heavier are left out."], "caution": "The crystal's structure or ground state is in some doubt; see the notes after the results.", "values": {"plasma_frequency_eV": 6.45, "rms_fermi_velocity_1e5_m_per_s": 7.9, "resistivity_times_mean_free_path_1e-16_ohm_m2": 9.94, "lowest_plasma_frequency_eV": 6.08, "highest_plasma_frequency_eV": 6.67, "resistivity_times_mean_free_path_along_best_axis_1e-16_ohm_m2": 8.7, "resistivity_times_mean_free_path_along_worst_axis_1e-16_ohm_m2": 11.1}, "structure": {"cell": {"a": 9.313, "b": 2.614, "c": 5.94, "beta": 105.9}, "sites": [["Cu", "2a", 0, 0, 0], ["Cu", "2a", 0.0445, 0, 0.6016], ["Cu", "2a", 0.3243, 0, 0.6729], ["Cu", "2a", 0.3793, 0, 0.2636], ["Cu", "2a", 0.6641, 0, 0.3322], ["Si", "2a", 0.7127, 0, 0.9354]], "relaxed_in": "r²SCAN", "starting_structure": "a calculated one from the Alexandria database"}, "ground_state": {"method": "r²SCAN", "program": "dft", "energy_above_hull_meV_per_atom": 53, "magnetic_order": "none"}, "notes_on_the_results": {"notes": ["The plasma frequency is 6.67 eV at 15° from c, 6.58 along b and 6.08 at 15° from the normal to the bc plane, with a root mean square of 6.45. On their own k-mesh, these sums have 0.30 states per eV and atom at the Fermi level.", "The resistivity times λ is 8.70 × 10⁻¹⁶ Ω m² along b, 10.4 at 14° from c and 11.1 at 14° from the normal to the bc plane, with a harmonic mean of 9.94.", "The remaining notes are on the crystal's structure and ground state.", "Another structure of this formula, one from Alexandria in space group P-62m, lies 38 meV per atom below the crystal."]}, "run_times": {"this_property": ["r²SCAN single point with band energies, 6 runs (6 atoms, 768 k-points): from 11 s (bands at 300 k-points) to 21 s (bands at 1,071 k-points) on 16 vCPUs (AMD EPYC), summing to 96 s.", "BoltzTraP2, band interpolation and Boltzmann transport, 3 runs (6 atoms, 4 bands): from 8 s (300 irreducible k-points) to 28 s (2,143 irreducible k-points) on 4 vCPUs (AMD EPYC), summing to 46 s.", "Together these used 29 vCPU-minutes."]}}